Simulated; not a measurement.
{"formula": "KAsF6", "space_group": "R-3", "property": "Seebeck coefficient against doping and temperature", "of": {"carriers": "electrons"}, "method": {"name": "Boltzmann equation at a constant relaxation time, on r²SCAN's bands with spin–orbit coupling", "program": "The DFT code and BoltzTraP2 26.3.1", "known_error": "In our only tests with gaps over 1 eV in r²SCAN, on three oxides and TiCoSb, whose gaps reach 2.2 eV, it fell short of all 14 measured coefficients, typically by a third."}, "notes": ["BoltzTraP2 interpolated the bands from 87 k-points that symmetry leaves distinct, and misses further points near the edges by about 1 meV.", "Each mass is that of one parabolic band with as many electrons and the same conductivity or Seebeck coefficient.", "The values without an axis are for grains of all orientations side by side.", "While one sign of carrier conducts, the coefficient depends on how the relaxation time changes with energy, and not on its length. The second set of values has scattering in proportion to the density of states, which in doped crystals missed measurements by more, nearly always falling short, and sometimes had the wrong sign.", "The highest power factor is sought among the dopings of 10¹⁷ to 10²¹ per cm³ that give the coefficient the carriers' own sign, and leave the Fermi level within 0.5 eV of the gap.", "Doping only moves the Fermi level in the static crystal's bands, which is crude at 10²¹ per cm³. Phonon drag and polarons are left out, and whether the crystal can be so doped or so heated isn't calculated.", "The remaining notes are on the crystal's structure and ground state.", "The gap of a halide in r²SCAN is typically 25 to 35% too narrow, by our tests."], "structure": {"cell": {"a": 7.303, "c": 7.17}, "sites": [["K", "3a", 0, 0, 0], ["As", "3b", 0, 0, 0.5], ["F", "18f", 0.0682, 0.2181, 0.6421]], "relaxed_in": "r²SCAN", "starting_structure": "a measured one from the Crystallography Open Database"}, "values": {"net_doping_per_cm3": [1e+18, 1e+19, 1e+20, 1e+21], "seebeck_coefficient_microvolt_per_K": {"300 K": [-480, -284, -114, -28], "600 K": [-571, -374, -187, -56], "900 K": [-625, -427, -235, -80]}, "seebeck_coefficient_with_scattering_by_density_of_states_microvolt_per_K": {"300 K": [-427, -235, -78, -6], "600 K": [-517, -321, -138, -15], "900 K": [-568, -370, -180, -27]}, "seebeck_coefficient_by_axis_microvolt_per_K": {"a": {"300 K": [-480, -284, -114, -28], "600 K": [-571, -374, -186, -55], "900 K": [-625, -427, -235, -80]}, "c": {"300 K": [-480, -285, -114, -29], "600 K": [-572, -374, -187, -57], "900 K": [-626, -428, -236, -81]}}, "conductivity_over_relaxation_time_1e18_per_ohm_m_s": {"300 K": [0.03, 0.3, 2.9, 22], "600 K": [0.028, 0.28, 2.7, 21], "900 K": [0.026, 0.26, 2.5, 20]}, "conductivity_over_relaxation_time_by_axis_1e18_per_ohm_m_s": {"a": {"300 K": [0.03, 0.3, 2.9, 22], "600 K": [0.028, 0.28, 2.7, 21], "900 K": [0.026, 0.26, 2.5, 20]}, "c": {"300 K": [0.03, 0.3, 2.9, 23], "600 K": [0.029, 0.29, 2.8, 22], "900 K": [0.027, 0.27, 2.6, 20]}}, "fermi_level_above_the_conduction_band_bottom_eV": {"300 K": [-0.08, -0.02, 0.08, 0.35], "600 K": [-0.21, -0.09, 0.05, 0.33], "900 K": [-0.37, -0.19, 0.0, 0.31]}, "conductivity_mass_in_electron_masses": {"300 K": [0.93, 0.94, 0.98, 1.3], "600 K": [1.0, 1.0, 1.0, 1.3], "900 K": [1.1, 1.1, 1.1, 1.4]}, "seebeck_mass_in_electron_masses": {"300 K": [0.9, 0.9, 0.91, 0.94], "600 K": [0.91, 0.91, 0.92, 0.94], "900 K": [0.92, 0.93, 0.93, 0.93]}, "highest_power_factor_over_relaxation_time_1e10_W_per_m_K2_s": {"300 K": 3.8, "600 K": 10, "900 K": 17}, "doping_at_that_power_factor_per_cm3": {"300 K": 7e+19, "600 K": 2e+20, "900 K": 3e+20}, "seebeck_coefficient_at_that_power_factor_microvolt_per_K": {"300 K": -136, "600 K": -141, "900 K": -152}, "gap_of_these_bands_eV": 6.55}, "ground_state": {"method": "r²SCAN", "program": "dft", "energy_above_hull_meV_per_atom": 0, "magnetic_order": "none"}, "notes_on_the_results": {"notes": ["The bands have a gap of 6.55 eV, against a gap of 6.55 eV without spin–orbit coupling.", "Within 0.3 eV of their bottom, the conduction bands have minima at Γ (one valley)."]}, "run_times": {"this_property": ["r²SCAN+SOC single point with band energies, 2 runs (8 atoms, 100 k-points): 5 s (bands at 59 k-points) and 8 s (bands at 48 k-points) on 16 vCPUs (AMD EPYC).", "BoltzTraP2, band interpolation and Boltzmann transport (8 atoms, 10 bands, 87 irreducible k-points): 8 s on 4 vCPUs (Intel Xeon).", "BoltzTraP2, band interpolation and search for valleys (8 atoms, 10 bands, 87 irreducible k-points): 3 s on 4 vCPUs (Intel Xeon).", "Together these used 4.2 vCPU-minutes."]}}